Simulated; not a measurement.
{"series": "Responses to fields and strains: Fluorite oxides with 2 Gd on cation sites and 2 Ta on cation sites, in a cell of 32 formula units, stress-free", "what_changes": "the host", "about": "These values are gathered from the members' own records, and the series may have further members that aren't given here. A pair of members is compared in the methods that have both. The methods disagree on it if two put it in opposite orders, each by more than any stated margin, and it's otherwise too close to tell if one is within that margin. Signs are counted likewise. A percentage is null where the mean size is within the margin. Agreement between methods doesn't show that they're right.", "quantities": [{"quantity": "the polar phase's mean static permittivity", "methods_and_checks": ["DFT, for one domain at 0 K, from structures that the learned potential PET-MAD proposed. Each functional has its own relaxations. Against measurements, the static permittivity of stress-free cells in r²SCAN+rVV10 had errors of −31 to +145% (8 values) in HfO2 and its alloys and −11 to +27% (6 values) in ZrO2 and its alloys."], "members": [{"member": "Hf0.5Zr0.5O2", "r²SCAN+rVV10": 23.7, "r²SCAN": 24.6, "PBEsol": 25.0, "LDA": 23.5, "HSE06": 23.6}, {"member": "HfO2", "r²SCAN+rVV10": 21.9, "r²SCAN": 22.7, "PBEsol": 23.2, "LDA": 21.9, "HSE06": 21.8}, {"member": "ZrO2", "r²SCAN+rVV10": 25.7, "r²SCAN": 26.6, "PBEsol": 27.0, "LDA": 25.1, "HSE06": 25.6}], "agreement": {"margin": 0.3, "all methods": {"on_each_member's_sign": {"agree": 3, "disagree": 0}, "on_each_pair's_order": {"agree": 3, "disagree": 0}}, "r²SCAN against r²SCAN+rVV10": {"on_each_member's_sign": {"agree": 3, "disagree": 0}, "on_each_pair's_order": {"agree": 3, "disagree": 0}, "mean_difference": 0.867, "mean_absolute_difference_as_percent_of_the_mean_size": 3.6, "mean_absolute_difference_in_changes_between_members_as_percent_of_their_mean_size": 2.6}, "PBEsol against r²SCAN+rVV10": {"on_each_member's_sign": {"agree": 3, "disagree": 0}, "on_each_pair's_order": {"agree": 3, "disagree": 0}, "mean_difference": 1.3, "mean_absolute_difference_as_percent_of_the_mean_size": 5.5, "mean_absolute_difference_in_changes_between_members_as_percent_of_their_mean_size": 0.0}, "LDA against r²SCAN+rVV10": {"on_each_member's_sign": {"agree": 3, "disagree": 0}, "on_each_pair's_order": {"agree": 3, "disagree": 0}, "mean_difference": -0.267, "mean_absolute_difference_as_percent_of_the_mean_size": 1.1, "mean_absolute_difference_in_changes_between_members_as_percent_of_their_mean_size": 15.8}, "HSE06 against r²SCAN+rVV10": {"on_each_member's_sign": {"agree": 3, "disagree": 0}, "on_each_pair's_order": {"agree": 3, "disagree": 0}, "mean_difference": -0.1, "mean_absolute_difference_as_percent_of_the_mean_size": 0.4, "mean_absolute_difference_in_changes_between_members_as_percent_of_their_mean_size": 0.0}}}, {"quantity": "the polar phase's e33, in C/m²", "methods_and_checks": ["DFT, for one domain at 0 K, from structures that the learned potential PET-MAD proposed. Each functional has its own relaxations. Signs are for an axis along the polarisation, as counted from the fluorite structure. This quantity wasn't checked against measurements in HfO2 or ZrO2."], "members": [{"member": "Hf0.5Zr0.5O2", "r²SCAN+rVV10": -1.6, "r²SCAN": -1.46, "PBEsol": -1.49, "LDA": -1.67, "HSE06": -1.41}, {"member": "HfO2", "r²SCAN+rVV10": -1.48, "r²SCAN": -1.36, "PBEsol": -1.4, "LDA": -1.54, "HSE06": -1.36}, {"member": "ZrO2", "r²SCAN+rVV10": -1.76, "r²SCAN": -1.59, "PBEsol": -1.62, "LDA": -1.84, "HSE06": -1.49}], "agreement": {"margin": 0.015, "all methods": {"on_each_member's_sign": {"agree": 3, "disagree": 0}, "on_each_pair's_order": {"agree": 3, "disagree": 0}}, "r²SCAN against r²SCAN+rVV10": {"on_each_member's_sign": {"agree": 3, "disagree": 0}, "on_each_pair's_order": {"agree": 3, "disagree": 0}, "mean_difference": 0.143, "mean_absolute_difference_as_percent_of_the_mean_size": 8.9, "mean_absolute_difference_in_changes_between_members_as_percent_of_their_mean_size": 17.9}, "PBEsol against r²SCAN+rVV10": {"on_each_member's_sign": {"agree": 3, "disagree": 0}, "on_each_pair's_order": {"agree": 3, "disagree": 0}, "mean_difference": 0.11, "mean_absolute_difference_as_percent_of_the_mean_size": 6.8, "mean_absolute_difference_in_changes_between_members_as_percent_of_their_mean_size": 21.4}, "LDA against r²SCAN+rVV10": {"on_each_member's_sign": {"agree": 3, "disagree": 0}, "on_each_pair's_order": {"agree": 3, "disagree": 0}, "mean_difference": -0.07, "mean_absolute_difference_as_percent_of_the_mean_size": 4.3, "mean_absolute_difference_in_changes_between_members_as_percent_of_their_mean_size": 7.1}, "HSE06 against r²SCAN+rVV10": {"on_each_member's_sign": {"agree": 3, "disagree": 0}, "on_each_pair's_order": {"agree": 3, "disagree": 0}, "mean_difference": 0.193, "mean_absolute_difference_as_percent_of_the_mean_size": 12.0, "mean_absolute_difference_in_changes_between_members_as_percent_of_their_mean_size": 53.6}}}, {"quantity": "the polar phase's d33 with its plane clamped, in pm/V", "methods_and_checks": ["DFT, for one domain at 0 K, from structures that the learned potential PET-MAD proposed. Each functional has its own relaxations. Signs are for an axis along the polarisation, as counted from the fluorite structure. This quantity wasn't checked against measurements in HfO2 or ZrO2."], "members": [{"member": "Hf0.5Zr0.5O2", "r²SCAN+rVV10": -4.34, "r²SCAN": -3.91, "PBEsol": -4.17, "LDA": -4.53, "HSE06": -3.63}, {"member": "HfO2", "r²SCAN+rVV10": -3.83, "r²SCAN": -3.49, "PBEsol": -3.76, "LDA": -4.0, "HSE06": -3.42}, {"member": "ZrO2", "r²SCAN+rVV10": -4.91, "r²SCAN": -4.35, "PBEsol": -4.64, "LDA": -5.14, "HSE06": -3.9}], "agreement": {"margin": 0.05, "all methods": {"on_each_member's_sign": {"agree": 3, "disagree": 0}, "on_each_pair's_order": {"agree": 3, "disagree": 0}}, "r²SCAN against r²SCAN+rVV10": {"on_each_member's_sign": {"agree": 3, "disagree": 0}, "on_each_pair's_order": {"agree": 3, "disagree": 0}, "mean_difference": 0.443, "mean_absolute_difference_as_percent_of_the_mean_size": 10.2, "mean_absolute_difference_in_changes_between_members_as_percent_of_their_mean_size": 20.4}, "PBEsol against r²SCAN+rVV10": {"on_each_member's_sign": {"agree": 3, "disagree": 0}, "on_each_pair's_order": {"agree": 3, "disagree": 0}, "mean_difference": 0.17, "mean_absolute_difference_as_percent_of_the_mean_size": 3.9, "mean_absolute_difference_in_changes_between_members_as_percent_of_their_mean_size": 18.5}, "LDA against r²SCAN+rVV10": {"on_each_member's_sign": {"agree": 3, "disagree": 0}, "on_each_pair's_order": {"agree": 3, "disagree": 0}, "mean_difference": -0.197, "mean_absolute_difference_as_percent_of_the_mean_size": 4.5, "mean_absolute_difference_in_changes_between_members_as_percent_of_their_mean_size": 5.6}, "HSE06 against r²SCAN+rVV10": {"on_each_member's_sign": {"agree": 3, "disagree": 0}, "on_each_pair's_order": {"agree": 3, "disagree": 0}, "mean_difference": 0.71, "mean_absolute_difference_as_percent_of_the_mean_size": 16.3, "mean_absolute_difference_in_changes_between_members_as_percent_of_their_mean_size": 55.6}}}, {"quantity": "the tetragonal phase's mean static permittivity", "methods_and_checks": ["DFT, for one domain at 0 K, from structures that the learned potential PET-MAD proposed. Each functional has its own relaxations. Against measurements, the static permittivity of stress-free cells in r²SCAN+rVV10 had errors of −31 to +145% (8 values) in HfO2 and its alloys and −11 to +27% (6 values) in ZrO2 and its alloys."], "members": [{"member": "Hf0.5Zr0.5O2", "note": "In r²SCAN and HSE06 the tetragonal cell has distorted with the cell's own period, and only 57 to 68% of the Hf and Zr that could have eight bonds keep them. That can halve its permittivity. The other methods are in a less distorted form. The tetragonal phase's ions don't respond linearly to fields of ±1 MV/cm in r²SCAN+rVV10, so its linear values may hold only for much smaller ones.", "r²SCAN+rVV10": 52.6, "r²SCAN": 54.4, "PBEsol": 57.7, "LDA": 46.5, "HSE06": 43.9}, {"member": "HfO2", "note": "In every method the tetragonal cell has distorted with the cell's own period, and only 36 to 61% of the Hf and Zr that could have eight bonds keep them. That can halve its permittivity.", "r²SCAN+rVV10": 42.7, "r²SCAN": 59.7, "PBEsol": 46.2, "LDA": 28.8, "HSE06": 34.7}, {"member": "ZrO2", "r²SCAN+rVV10": 46.4, "r²SCAN": 58.1, "PBEsol": 50.6, "LDA": 46.9, "HSE06": 63.6}], "agreement": {"margin": 0.5, "all methods": {"on_each_member's_sign": {"agree": 3, "disagree": 0}, "on_each_pair's_order": {"agree": 0, "disagree": 3}}, "r²SCAN against r²SCAN+rVV10": {"on_each_member's_sign": {"agree": 3, "disagree": 0}, "on_each_pair's_order": {"agree": 0, "disagree": 3}, "mean_difference": 10.2, "mean_absolute_difference_as_percent_of_the_mean_size": 21.5, "mean_absolute_difference_in_changes_between_members_as_percent_of_their_mean_size": 153.5}, "PBEsol against r²SCAN+rVV10": {"on_each_member's_sign": {"agree": 3, "disagree": 0}, "on_each_pair's_order": {"agree": 3, "disagree": 0}, "mean_difference": 4.27, "mean_absolute_difference_as_percent_of_the_mean_size": 9.0, "mean_absolute_difference_in_changes_between_members_as_percent_of_their_mean_size": 16.2}, "LDA against r²SCAN+rVV10": {"on_each_member's_sign": {"agree": 3, "disagree": 0}, "on_each_pair's_order": {"agree": 2, "disagree": 0, "too_close_to_tell": 1}, "mean_difference": -6.5, "mean_absolute_difference_as_percent_of_the_mean_size": 14.5, "mean_absolute_difference_in_changes_between_members_as_percent_of_their_mean_size": 145.5}, "HSE06 against r²SCAN+rVV10": {"on_each_member's_sign": {"agree": 3, "disagree": 0}, "on_each_pair's_order": {"agree": 2, "disagree": 1}, "mean_difference": 0.167, "mean_absolute_difference_as_percent_of_the_mean_size": 23.9, "mean_absolute_difference_in_changes_between_members_as_percent_of_their_mean_size": 261.6}}}, {"quantity": "the monoclinic phase's mean static permittivity", "methods_and_checks": ["DFT, for one domain at 0 K, from structures that the learned potential PET-MAD proposed. Each functional has its own relaxations. Against measurements, the static permittivity of stress-free cells in r²SCAN+rVV10 had errors of −31 to +145% (8 values) in HfO2 and its alloys and −11 to +27% (6 values) in ZrO2 and its alloys."], "members": [{"member": "Hf0.5Zr0.5O2", "r²SCAN+rVV10": 19.2, "r²SCAN": 19.6, "PBEsol": 20.1, "LDA": 19.0, "HSE06": 18.9}, {"member": "HfO2", "r²SCAN+rVV10": 18.0, "r²SCAN": 18.5, "PBEsol": 19.0, "LDA": 18.1, "HSE06": 17.8}, {"member": "ZrO2", "r²SCAN+rVV10": 20.4, "r²SCAN": 20.7, "PBEsol": 21.2, "LDA": 20.0, "HSE06": 19.9}], "agreement": {"margin": 0.2, "all methods": {"on_each_member's_sign": {"agree": 3, "disagree": 0}, "on_each_pair's_order": {"agree": 3, "disagree": 0}}, "r²SCAN against r²SCAN+rVV10": {"on_each_member's_sign": {"agree": 3, "disagree": 0}, "on_each_pair's_order": {"agree": 3, "disagree": 0}, "mean_difference": 0.4, "mean_absolute_difference_as_percent_of_the_mean_size": 2.1, "mean_absolute_difference_in_changes_between_members_as_percent_of_their_mean_size": 8.3}, "PBEsol against r²SCAN+rVV10": {"on_each_member's_sign": {"agree": 3, "disagree": 0}, "on_each_pair's_order": {"agree": 3, "disagree": 0}, "mean_difference": 0.9, "mean_absolute_difference_as_percent_of_the_mean_size": 4.7, "mean_absolute_difference_in_changes_between_members_as_percent_of_their_mean_size": 8.3}, "LDA against r²SCAN+rVV10": {"on_each_member's_sign": {"agree": 3, "disagree": 0}, "on_each_pair's_order": {"agree": 3, "disagree": 0}, "mean_difference": -0.167, "mean_absolute_difference_as_percent_of_the_mean_size": 1.2, "mean_absolute_difference_in_changes_between_members_as_percent_of_their_mean_size": 20.8}, "HSE06 against r²SCAN+rVV10": {"on_each_member's_sign": {"agree": 3, "disagree": 0}, "on_each_pair's_order": {"agree": 3, "disagree": 0}, "mean_difference": -0.333, "mean_absolute_difference_as_percent_of_the_mean_size": 1.7, "mean_absolute_difference_in_changes_between_members_as_percent_of_their_mean_size": 12.5}}}]}